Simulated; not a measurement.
{"formula": "CuS2O6F2", "space_group": "P-1", "property": "magnetic ordering temperature, exchange couplings and magnons", "method": {"name": "r²SCAN+U+rVV10 (U = 3 eV on Cu) fit to collinear orders' energies, with a classical Monte Carlo", "program": "The DFT code and UppASD 6.0.2", "known_error": "Our tests had too few crystals with such spins to give its error."}, "notes": ["These values belong to the calculated collinear order, which may well not be the real one, and another order would have others.", "The couplings are from the energies of collinear orders, with the relaxed crystal held. 14 runs were made, in cells of up to 22 atoms. The k-meshes have 36 to 45 points.", "Without a U, this fit gave KCuF₃ five times its measured temperature, so with spins on Cu its temperatures may be far too high.", "The model leaves out anisotropy, which can hold a collinear order against a small gain.", "The Curie–Weiss temperature is much rougher than an ordering temperature, and can have the wrong sign where couplings compete.", "A coupling's neighbours are the number of such pairs that an atom of its first site has, on average.", "With the same couplings, quantum spins S would have mean-field and Curie–Weiss temperatures (S + 1)/S times as large as these classical ones.", "With a U the couplings and magnons may still be too strong. Classical spins order too low, which can hide that in the temperature.", "The remaining notes are on the crystal's structure and ground state.", "In our tests on ten oxides and oxychlorides of divalent Cu, the gap in r²SCAN with a U missed measured ones by 0.4 eV on average, and was from 1.0 too narrow to 0.4 too wide.", "r²SCAN+U+rVV10 can choose the wrong magnetic order, or give one to a crystal that really has none.", "With a U, an order of the d orbitals can distort a crystal far more than it really does."], "caution": "Some of these results are doubtful; see the notes after them.", "values": {"curie_temperature_K": null, "mean_field_temperature_K": null, "curie_weiss_temperature_K": -1.0, "model_keeps_the_order": false, "magnon_bandwidth_meV": null, "mean_spins_with_what_they_induce_μB": {"Cu": 1.0}, "chief_couplings": [{"pair": "Cu–Cu", "distance_Å": 4.77, "neighbours": 2, "J_meV": -0.11}, {"pair": "Cu–Cu", "distance_Å": 4.93, "neighbours": 2, "J_meV": 0.01}, {"pair": "Cu–Cu", "distance_Å": 5.02, "neighbours": 2, "J_meV": -0.02}, {"pair": "Cu–Cu", "distance_Å": 6.74, "neighbours": 2, "J_meV": 0.0}, {"pair": "Cu–Cu", "distance_Å": 8.18, "neighbours": 4, "J_meV": 0.0}, {"pair": "Cu–Cu", "distance_Å": 8.2, "neighbours": 2, "J_meV": 0.0}]}, "structure": {"cell": {"a": 4.766, "b": 4.928, "c": 6.741, "alpha": 92.16, "beta": 91.14, "gamma": 117.68}, "sites": [["Cu", "1a", 0, 0, 0], ["S", "2i", 0.3395, 0.6746, 0.7682], ["O", "2i", 0.0616, 0.7058, 0.8235], ["O", "2i", 0.3221, 0.3831, 0.8054], ["O", "2i", 0.3621, 0.0558, 0.1743], ["F", "2i", 0.3285, 0.6842, 0.5378]], "relaxed_in": "r²SCAN+U+rVV10 (U = 3 eV on Cu)", "starting_structure": "a calculated one from the Alexandria database"}, "ground_state": {"method": "r²SCAN+U+rVV10", "program": "dft", "energy_above_hull_meV_per_atom": 0, "magnetic_order": "ferromagnetic", "kind_of_order_is_decided_in_this_method": false}, "notes_on_the_results": {"notes": ["They are fitted to E = −Σ J e·e over pairs of unit vectors, so a positive J favours parallel spins. There are 7 couplings, out to 8.2 Å, which take in those of longer bonds. They have as many terms as there are energies, so nothing tests the fit. One of the orders lies 0.28 meV per spin below the calculated order.", "All of one atom's couplings add up to: Cu −0.26 meV.", "Cooled in UppASD, the model ends in another collinear order, 0.28 meV per spin below this order. In that state the Cu–Cu pairs at 4.77 Å that are parallel in this order have a mean cosine of −1.00, and the Cu–Cu pairs at 5.02 Å that are parallel in this order have a mean cosine of −1.00.", "In a classical Monte Carlo (UppASD) the cooled state orders at 0.63 K, against 1.1 K in mean field. Since that state isn't the collinear order that was calculated, neither of its temperatures is given as a value.", "The remaining notes are on the crystal's structure and ground state.", "The crystal's relaxation began in space group P-3 with 11 atoms in the primitive cell, and didn't keep that symmetry.", "The magnetic order is undecided, since the lowest states are too close to rank with confidence.", "The gap depends on the order: in r²SCAN+U+rVV10 and on the same k-points, another state, with opposed spins and no net moment, has a gap that is 0.13 eV wider."]}, "run_times": {"this_property": ["r²SCAN+U+rVV10 single point, 14 runs (22 atoms, spin-polarised): from 8 s (40 k-points) to 14 s (36 k-points) on 16 vCPUs (AMD EPYC), summing to 2.5 min.", "UppASD, classical Heisenberg Monte Carlo temperature scan with the model's ground state (1 spin and 7 couplings per cell, supercells of some thousands of spins): 21 s on 16 vCPUs (Intel Xeon).", "Together these used 46 vCPU-minutes."]}}